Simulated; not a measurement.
{"formula": "Ag2Zn5", "space_group": "C2/m", "property": "optical response and colour of a metal", "method": {"name": "r²SCAN", "program": "dft", "known_error": "In our tests on 21 metals, its reflectance near 633 nm missed the measured one by 4 percentage points in the median, but by 19 to 28 in copper, TiN and AuAl₂, and in an earlier test by 38 in VN."}, "notes": ["The spectrum is that of independent particles, without local fields or spin–orbit coupling. The free electrons' damping isn't calculated, but taken as 0.1 eV. The transitions between bands are smeared by 0.1 eV, and their lifetimes, which would smooth peaks and dips, are left out.", "A reflectance is a flat surface's at normal incidence, and the colour is that of its mirror reflection in daylight. They and ε are means over polarisations. The film is free-standing and has that mean ε, and the sunlight is AM1.5G. The sphere is far smaller than the wavelength, and a value for a range is a mean over photon energy.", "r²SCAN puts the filled d bands of Ag too high, so any transitions from them begin too low, in a true metal by some tenths of an eV.", "The lowest plasmon is taken as the first energy at which ε₁ rises through zero with an ε₂ under 2, or under 5 if that zero is sharp. The strongest peak of energy loss can lie far higher. Over 8 eV ε₁ often grazes zero, so the plasmon can be many eV wide, and another zero could have counted. Its energy hasn't been tested against measurement."], "structure": {"cell": {"a": 8.814, "b": 3.869, "c": 6.154, "beta": 97.1}, "sites": [["Ag", "4i", 0.428, 0, 0.278], ["Zn", "2a", 0, 0, 0], ["Zn", "4i", 0.145, 0, 0.4264], ["Zn", "4i", 0.2841, 0, 0.8541]], "relaxed_in": "r²SCAN", "starting_structure": "a calculated one from the Alexandria database"}, "values": {"unscreened_plasma_energy_of_free_electrons_eV": 8.24, "least_unscreened_plasma_energy_over_polarisations_eV": 7.15, "polarisation_of_plasmon_and_onset": "in the direction in which the crystal conducts best", "lowest_plasmon_eV": 10.87, "interband_onset_eV": null, "reflectance_percent": {"450 nm": 75, "550 nm": 76, "633 nm": 77, "650 nm": 77}, "permittivity_at_633_nm": {"ε1": -22, "ε2": 22}, "interband_ε2": {"0.5 eV": 37, "0.75 eV": 45, "1 eV": 51, "1.25 eV": 37, "1.5 eV": 28, "2 eV": 20, "3 eV": 9.4, "5 eV": 2.4}, "plasmonic_quality_−ε1/ε2_at_633_nm": 1.0, "colour_CIELAB": {"L*": 90, "a*": 0, "b*": 0, "C*": 1}, "sunlight_absorbed_by_an_opaque_piece_percent": 20, "daylight_through_a_10_nm_film_percent": 17, "width_of_hyperbolic_range_eV": 0.0, "absorption_of_a_small_sphere_in_water_um2_per_um3": {"400 to 700 nm": 9.5, "700 to 1350 nm": 2.2}, "mean_interband_ε2_from_800_to_2500_nm": 40}, "ground_state": {"method": "r²SCAN", "program": "dft", "energy_above_hull_meV_per_atom": 34, "magnetic_order": "none"}, "notes_on_the_results": {"notes": ["The free electrons' plasma energy is 8.24 eV (8.7 along b, 8.7 at 3° from c and 7.1 nearly perpendicular to the bc plane). The plasmon is given for light polarised in the direction in which the crystal conducts best. With the transitions between bands, the lowest plasmon lies at 10.87 eV, where that polarisation's ε₁ rises through zero and ε₂, with the free electrons' part, is 1.3.", "Up to 8 eV, the mean ε₂ of the transitions between bands has a local peak of 51 at 1.0 eV. For light polarised in the direction in which the crystal conducts best, the ε₂ of the transitions between bands is already over 1 at 0.3 eV, the lowest energy that is looked at, so no onset is given. A clear window, in which it stays under 1 just above the plasmon, is looked for only where the plasmon lies under 5 eV.", "At 633 nm, depending on the polarisation, the reflectance runs from 74 to 78%, a contrast of 4 points.", "The absorption of a small sphere of it in water has no strong, clear peak between 0.5 and 5 eV, but rises to 196 μm² per μm³ by 5 eV. The sphere's plasmon needs ε₁ near −3.5 and a small ε₂."]}, "run_times": {"this_property": ["r²SCAN single point with independent-particle optics (7 atoms, 576 k-points, 83 bands, k·p interpolation between the k-points): 2.9 min on 4 vCPUs (AMD EPYC)."]}}